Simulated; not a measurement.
{"series": "Zn through openings in monolayer 1H-WS₂", "what_changes": "the opening", "about": "These values are gathered from the members' own records, and the series may have further members that aren't given here. A pair of members is compared in the methods that have both. The methods disagree on it if two put it in opposite orders, each by more than any stated margin, and it's otherwise too close to tell if one is within that margin. Signs are counted likewise. A percentage is null where the mean size is within the margin. Agreement between methods doesn't show that they're right.", "quantities": [{"quantity": "the barrier for one neutral atom to pass through, from where it lands on the upper face (0 where it falls into the opening; a low one can hide a deep trap, as it leaves out the energy to get away), in eV", "methods_and_checks": ["Plane-wave PAW DFT in our DFT code, on a neutral, free-standing sheet. r²SCAN+rVV10 (in TaS₂ and NbS₂, rev-vdW-DF2) relaxed the minima and paths, which the learned potential PET-MAD-S 1.6 proposed, and the other functionals are single points at its structures. The barriers are unchecked, as we found no measured one for a metal's passage through a known opening. Against related measurements, mostly on supported sheets or bulk crystals, r²SCAN+rVV10 missed two of our marks. Taking a top under the free atom's energy plus 0.3 eV as passable, it gave 4 of 5 reported outcomes (3 of them inferred with DFT's help), but not the only one that was blocked, Au at bilayer silica. For K on graphene it gave a binding 46% (0.46 eV) stronger, and a height just over 7% lower, than those on graphite, against marks of 25% and 7%. It met our marks on 6 bond lengths in graphene's holes (1.2% off on average; 4 are EXAFS fits of N-doped carbon powders) and on adatoms' sites and magnetism (5 of 6 right, but not Co's site). The search can miss a lower path or minimum. A second one, with other random starts and twice the effort, moved 5 of 58 random cases' barriers by over 0.1 eV: one down by 0.4 eV (53%), and four up by 8 to 14%. Another learned potential led DFT to a barrier over 0.1 eV lower in 2 of 27 (by 4 to 5%), and to such a deeper minimum in 1 of 28 (by 7% of its binding). Cells about twice as large moved 10 barriers by 0.05 eV on average (1.5% of their mean, but 45% of the smallest), and their binding energies by up to 7%, though the cases that depend most on the k-mesh weren't among them. In 4 cases VASP, on the same structures, differed by up to 0.02 eV in the barrier (at most 8%) and up to 0.13 eV in the binding energy (29% of that one)."], "members": [{"member": "O in place of one S of the upper face", "r²SCAN+rVV10": 6.18, "HSE06+rVV10": 6.17, "rev-vdW-DF2": 6.66, "RPBE": 6.98}, {"member": "no defect", "r²SCAN+rVV10": 6.22, "HSE06+rVV10": 6.33, "rev-vdW-DF2": 6.76, "RPBE": 7.26}, {"member": "one S vacancy in the upper face", "r²SCAN+rVV10": 5.6, "HSE06+rVV10": 5.84, "rev-vdW-DF2": 5.62, "RPBE": 5.6}, {"member": "one W vacancy", "note": "From above the atom relaxes as far as it does from below, so no barrier was found on the way in. What holds it back is the depth of its minimum. In r²SCAN+rVV10 the opening holds the atom 3.3 eV more tightly than the perfect sheet does, so getting away costs more than passing.", "r²SCAN+rVV10": 0.0}, {"member": "two S vacancies, one in each face and as close as they can be", "r²SCAN+rVV10": 3.37, "HSE06+rVV10": 3.27, "rev-vdW-DF2": 3.9, "RPBE": 4.39}, {"member": "two neighbouring S vacancies in the upper face", "note": "In r²SCAN+rVV10 the cell's moment is 2 μB at the upper landing and 0 at the top, so the barrier assumes that the spin changes freely on the way.", "r²SCAN+rVV10": 3.78, "HSE06+rVV10": 4.11, "rev-vdW-DF2": 3.83, "RPBE": 4.0}, {"member": "a vacancy of one W and three of its S neighbours (cut from the upper face)", "note": "In r²SCAN+rVV10 the opening holds the atom 1.6 eV more tightly than the perfect sheet does, so getting away costs more than passing.", "r²SCAN+rVV10": 0.17, "HSE06+rVV10": 0.15, "rev-vdW-DF2": 0.18, "RPBE": 0.15}, {"member": "two neighbouring empty S columns", "r²SCAN+rVV10": 1.86, "HSE06+rVV10": 2.04, "rev-vdW-DF2": 2.09, "RPBE": 2.28}, {"member": "a vacancy of one W and all its six S neighbours", "note": "From above the atom relaxes as far as it does from below, so no barrier was found on the way in. What holds it back is the depth of its minimum. In r²SCAN+rVV10 the opening holds the atom 4.1 eV more tightly than the perfect sheet does, so getting away costs more than passing. ", "r²SCAN+rVV10": 0.0}], "agreement": {"margin": 0.1, "all methods": {"on_each_member's_sign": {"agree": 7, "disagree": 0}, "on_each_pair's_order": {"agree": 19, "disagree": 1, "too_close_to_tell": 1}}, "HSE06+rVV10 against r²SCAN+rVV10": {"on_each_member's_sign": {"agree": 7, "disagree": 0}, "on_each_pair's_order": {"agree": 20, "disagree": 0, "too_close_to_tell": 1}, "mean_difference": 0.104, "mean_absolute_difference_as_percent_of_the_mean_size": 3.6, "mean_absolute_difference_in_changes_between_members_as_percent_of_their_mean_size": 6.9}, "rev-vdW-DF2 against r²SCAN+rVV10": {"on_each_member's_sign": {"agree": 7, "disagree": 0}, "on_each_pair's_order": {"agree": 19, "disagree": 0, "too_close_to_tell": 2}, "mean_difference": 0.266, "mean_absolute_difference_as_percent_of_the_mean_size": 6.8, "mean_absolute_difference_in_changes_between_members_as_percent_of_their_mean_size": 10.5}, "RPBE against r²SCAN+rVV10": {"on_each_member's_sign": {"agree": 7, "disagree": 0}, "on_each_pair's_order": {"agree": 19, "disagree": 1, "too_close_to_tell": 1}, "mean_difference": 0.497, "mean_absolute_difference_as_percent_of_the_mean_size": 13.0, "mean_absolute_difference_in_changes_between_members_as_percent_of_their_mean_size": 20.0}}}, {"quantity": "the atom's binding energy in the deepest minimum that was found at the opening with the sheet's atoms in their places, from the free atom (positive where it binds), in eV", "methods_and_checks": ["Plane-wave PAW DFT in our DFT code, on a neutral, free-standing sheet. r²SCAN+rVV10 (in TaS₂ and NbS₂, rev-vdW-DF2) relaxed the minima and paths, which the learned potential PET-MAD-S 1.6 proposed, and the other functionals are single points at its structures. The barriers are unchecked, as we found no measured one for a metal's passage through a known opening. Against related measurements, mostly on supported sheets or bulk crystals, r²SCAN+rVV10 missed two of our marks. Taking a top under the free atom's energy plus 0.3 eV as passable, it gave 4 of 5 reported outcomes (3 of them inferred with DFT's help), but not the only one that was blocked, Au at bilayer silica. For K on graphene it gave a binding 46% (0.46 eV) stronger, and a height just over 7% lower, than those on graphite, against marks of 25% and 7%. It met our marks on 6 bond lengths in graphene's holes (1.2% off on average; 4 are EXAFS fits of N-doped carbon powders) and on adatoms' sites and magnetism (5 of 6 right, but not Co's site). The search can miss a lower path or minimum. A second one, with other random starts and twice the effort, moved 5 of 58 random cases' barriers by over 0.1 eV: one down by 0.4 eV (53%), and four up by 8 to 14%. Another learned potential led DFT to a barrier over 0.1 eV lower in 2 of 27 (by 4 to 5%), and to such a deeper minimum in 1 of 28 (by 7% of its binding). Cells about twice as large moved 10 barriers by 0.05 eV on average (1.5% of their mean, but 45% of the smallest), and their binding energies by up to 7%, though the cases that depend most on the k-mesh weren't among them. In 4 cases VASP, on the same structures, differed by up to 0.02 eV in the barrier (at most 8%) and up to 0.13 eV in the binding energy (29% of that one)."], "members": [{"member": "O in place of one S of the upper face", "r²SCAN+rVV10": 0.31, "HSE06+rVV10": 0.3, "rev-vdW-DF2": 0.23, "RPBE": -0.23}, {"member": "no defect", "r²SCAN+rVV10": 0.17, "HSE06+rVV10": 0.19, "rev-vdW-DF2": 0.14, "RPBE": -0.13}, {"member": "one S vacancy in the upper face", "r²SCAN+rVV10": 0.61, "HSE06+rVV10": 0.77, "rev-vdW-DF2": 0.05, "RPBE": -0.51}, {"member": "one W vacancy", "r²SCAN+rVV10": 3.44, "HSE06+rVV10": 3.77, "rev-vdW-DF2": 2.51, "RPBE": 1.97}, {"member": "two S vacancies, one in each face and as close as they can be", "r²SCAN+rVV10": 0.25, "HSE06+rVV10": 0.28, "rev-vdW-DF2": 0.2, "RPBE": -0.14}, {"member": "two neighbouring S vacancies in the upper face", "r²SCAN+rVV10": 0.67, "HSE06+rVV10": 0.83, "rev-vdW-DF2": 0.15, "RPBE": -0.4}, {"member": "a vacancy of one W and three of its S neighbours (cut from the upper face)", "r²SCAN+rVV10": 1.72, "HSE06+rVV10": 1.66, "rev-vdW-DF2": 1.17, "RPBE": 0.69}, {"member": "two neighbouring empty S columns", "r²SCAN+rVV10": 1.08, "HSE06+rVV10": 1.23, "rev-vdW-DF2": 0.53, "RPBE": -0.04}, {"member": "a vacancy of one W and all its six S neighbours", "r²SCAN+rVV10": 4.28, "HSE06+rVV10": 4.2, "rev-vdW-DF2": 3.77, "RPBE": 3.41}], "agreement": {"margin": 0.1, "all methods": {"on_each_member's_sign": {"agree": 3, "disagree": 5, "too_close_to_tell": 1}, "on_each_pair's_order": {"agree": 24, "disagree": 6, "too_close_to_tell": 6}}, "HSE06+rVV10 against r²SCAN+rVV10": {"on_each_member's_sign": {"agree": 9, "disagree": 0}, "on_each_pair's_order": {"agree": 33, "disagree": 0, "too_close_to_tell": 3}, "mean_difference": 0.0778, "mean_absolute_difference_as_percent_of_the_mean_size": 8.0, "mean_absolute_difference_in_changes_between_members_as_percent_of_their_mean_size": 9.5}, "rev-vdW-DF2 against r²SCAN+rVV10": {"on_each_member's_sign": {"agree": 8, "disagree": 0, "too_close_to_tell": 1}, "on_each_pair's_order": {"agree": 26, "disagree": 2, "too_close_to_tell": 8}, "mean_difference": -0.42, "mean_absolute_difference_as_percent_of_the_mean_size": 30.2, "mean_absolute_difference_in_changes_between_members_as_percent_of_their_mean_size": 20.9}, "RPBE against r²SCAN+rVV10": {"on_each_member's_sign": {"agree": 3, "disagree": 5, "too_close_to_tell": 1}, "on_each_pair's_order": {"agree": 24, "disagree": 6, "too_close_to_tell": 6}, "mean_difference": -0.879, "mean_absolute_difference_as_percent_of_the_mean_size": 63.1, "mean_absolute_difference_in_changes_between_members_as_percent_of_their_mean_size": 28.1}}}]}